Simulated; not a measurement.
{"formula": "LaTeCl", "space_group": "P4/nmm", "property": "dielectric response", "method": {"name": "r²SCAN perturbation theory for the field, and r²SCAN+rVV10 finite displacements for the vibrations, at 0 K", "program": "dft", "known_error": "In our tests against measurements, in r²SCAN, electronic permittivities of main-group and closed-shell compounds were typically 4% too high (65 crystals), and static ones under 20 were 4% off (85, mostly measured at room temperature)."}, "notes": ["In our tests on crystals that have gaps under 1.5 eV and no Pb or Bi, the electronic permittivity was up to 40% off.", "The indices and the reflectance, at normal incidence, hold well below the gap and above the vibrations, and the polarisability is by Clausius and Mossotti's relation. A single permittivity is a mean over directions, and the single index and the reflectance follow from the mean electronic permittivity. The principal indices are listed lowest first, and the birefringence is their spread.", "Tensors have x along a and y in the plane of a and b, and a Born tensor is that of the atom at its site's listed position, with a row for each direction of the field.", "The listed frequencies are harmonic, at Γ and transverse, with each degenerate set given once. Stability away from Γ wasn't calculated.", "The values leave out spin–orbit coupling.", "The remaining notes are on the crystal's structure and ground state.", "With spin–orbit coupling a gap in r²SCAN+rVV10 is usually too narrow, so it needn't be nearer the real one than the gap without."], "caution": "The crystal's structure or ground state is in some doubt; see the notes after the results.", "structure": {"origin_choice": 2, "cell": {"a": 4.535, "c": 8.274}, "sites": [["La", "2c", 0.25, 0.25, 0.241], ["Te", "2c", 0.25, 0.25, 0.6389], ["Cl", "2a", 0.75, 0.25, 0]], "relaxed_in": "r²SCAN+rVV10", "starting_structure": "a calculated one from the Materials Project"}, "values": {"static_permittivity": 16.5, "electronic_permittivity": 7.5, "ionic_permittivity": 9.03, "refractive_index": 2.74, "principal_refractive_indices": [2.578, 2.814, 2.814], "birefringence": 0.236, "reflectance_below_the_gap": 0.216, "electronic_polarisability_Å3_per_formula_unit": 13.9, "static_permittivity_tensor": [[17.9, 0, 0], [0, 17.9, 0], [0, 0, 13.8]], "electronic_permittivity_tensor": [[7.92, 0, 0], [0, 7.92, 0], [0, 0, 6.65]], "born_charges_e": [{"site": "La", "mean": 4.21, "tensor": [[4.3, 0, 0], [0, 4.3, 0], [0, 0, 4.04]]}, {"site": "Te", "mean": -2.47, "tensor": [[-2.9, 0, 0], [0, -2.9, 0], [0, 0, -1.6]]}, {"site": "Cl", "mean": -1.74, "tensor": [[-1.4, 0, 0], [0, -1.4, 0], [0, 0, -2.43]]}], "infrared_active_frequencies_cm-1": [99, 127, 143, 202], "permittivity_that_each_adds": [3.53, 1.57, 3.1, 0.82], "other_optical_frequencies_cm-1": [63, 109, 113, 139, 155, 241], "highest_polar_longitudinal_frequency_cm-1": 247}, "ground_state": {"method": "r²SCAN+rVV10", "program": "dft", "energy_above_hull_meV_per_atom": 0, "magnetic_order": "none"}, "notes_on_the_results": {"notes": ["Of the 9.03 that the ions add to the mean permittivity, 3.53 comes from the vibration at 99 cm⁻¹ (kinetic energy 57% Te, 28% La and 14% Cl), 3.10 from that at 143 cm⁻¹ (74% Cl and 26% La) and 1.57 from that at 127 cm⁻¹ (50% Te and 50% La). The polar vibrations' mean frequency, weighted by what each adds and taken over inverse squares, is 120 cm⁻¹.", "The lowest optical vibration's kinetic energy is 66% La and 33% Te, and the highest one's 99% Cl.", "The structure's symmetry forbids piezoelectricity.", "The remaining notes are on the crystal's structure and ground state.", "At its size, the gap in r²SCAN+rVV10 is typically 20 to 40% too narrow, by our tests, and can be under half the real one."]}, "run_times": {"this_property": ["r²SCAN+rVV10 finite-difference Γ-point phonons with their ground state (6 atoms, 128 k-points): 36 s on 16 vCPUs (AMD EPYC).", "r²SCAN DFPT permittivity and Born charges with their ground state (6 atoms, 128 k-points, 128-point k-mesh for the field's response in a reduced basis): 1.8 min on 4 vCPUs (AMD EPYC).", "Together these used 17 vCPU-minutes."]}}